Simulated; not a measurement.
{"fragment": "O3", "formula": "O3", "covered_by": "Cl*, 8 in the cell, or 7.8 a nm²", "face": "Ir(111)", "about": "Part of a network of reactions for the thermal atomic layer deposition of Ir on itself. The slab was cut from the crystal at rev-vdW-DF2's lattice (a = 3.859 Å), and is 11.1 Å thick, with its lowest 67% of atoms held. In rev-vdW-DF2's tests of this slab with Cl, CO and an adatom, a finer k-mesh than the energies' moved an energy of adsorption by up to 0.02 eV (1.0%), a wider cell (where the site was the same) by 0.05 eV (2.3%), and more held layers by 0.06 eV (2.9%), where the percentages are of those energies' mean size.", "method": "Plane-wave PAW DFT in our DFT code. rev-vdW-DF2 made the structures and vibrations, from starts that learned potentials proposed, and r²SCAN+rVV10, optB88-vdW and RPBE are single points on those structures. optB88-vdW is close kin to rev-vdW-DF2, so their agreement shows little. RPBE has no dispersion, so it binds large fragments too weakly, to the slab and to each other. A star marks what is adsorbed. Energies are electronic, with no zero-point energy unless they say so. PET-MAD ran with D3 dispersion. The slab is Ir96, with its lowest 64 atoms held, in a cell of 1.03 nm² by 30 Å, with a dipole correction. Its k-mesh is 2×2 shifted for structures and 3×3 shifted for energies, which are extrapolated from a Gaussian smearing of 0.2 eV. Each energy had a search for lower electronic states. rev-vdW-DF2's also tested for a magnet, and the other methods have spin only where it found one. In a bond or a structure the slab's atoms are marked (s) and the layer's (l), and z is from the slab's highest atom under the layer alone. Atoms count as bonded within 1.22 times the sum of their covalent radii plus 0.1 Å, and hollows of different stacking aren't told apart. Wavenumbers are with the slab held still, so by the reduced mass the stretch of a bond to one of its atoms is too low, by up to about half where that atom is much the lighter. The layer is held still too, so the stretch of a heavy atom's bond to one of its light atoms can be several times too low. The layer's copies are spectators, and whatever the equation names is added to them. Every structure has that same count, which stay whole on the slab but are arranged anew, and its energy is taken against the layer alone, as its own search arranged it, which needn't be the lowest way. What is added can squeeze the spectators into the rest of a small cell, which can cost more than on a wide face at this coverage. Only a metal atom that is added, bare or in a complex, may bond to spectators, and not if one of its ligands is their like. Any other bond to one counts as another species, and so as another step. Whether such a layer would form, or last at a process's temperature, isn't tested here.", "the_layer_alone_in_rev-vdW-DF2": {"copies_by_their_bonds": {"Cl to 1 Ir": 4, "Cl to 3 Ir": 4}}, "known_errors": ["Against 9 binding energies of H, O and small molecules on Ru, Rh and Ir, derived from measurements, the mean absolute error was 0.33 eV (29% of the mean size) in rev-vdW-DF2, 0.49 (43%) in r²SCAN+rVV10, 0.33 (29%) in optB88-vdW and 0.29 (25%) in RPBE. In rev-vdW-DF2, all of them were too strong. RPBE's error is mostly that of NH₃ and two alkanes, which it binds too weakly or not at all. In rev-vdW-DF2, 7 differences between them of over 0.2 eV (0.61 on average) were 25% off, and 100% had the right sign. So rev-vdW-DF2 missed our pass mark (0.2 eV and 25%, with differences under 50% off and 85% right in sign). Trends between faces are barely tested. No measured case had a halogen, a precursor or a large ligand, or was on Mo or a compound.", "That check is of clean faces. Among spectators only two values were checked, water's binding among O on Ru and CO's barrier to burning among O on Rh (with 0.44 of a layer, against the measured 0.5), and the mean absolute error was 0.18 eV (20% of the mean size) in rev-vdW-DF2, 0.33 (37%) in r²SCAN+rVV10, 0.18 (21%) in optB88-vdW and 0.27 (30%) in RPBE. These are too few for a pass.", "A lower arrangement may exist. A fragment that is no step's reactant has seldom had such a start.", "Of 161 random states and tops on covered faces, a search twice as long from another seed found one lower by over 0.1 eV for 29 (18%), by 1.12 eV at most, and only a higher one for 25. It found one for 1 of the 2 that had none.", "In 14 random cases with no spin in the narrower cells, VASP's r²SCAN+rVV10 gave the saddles' heights over their two ends within 0.008 eV of this program's on average (1.0% of their mean size), and 0.04 eV at worst."], "search": "The learned potential PET-MAD relaxed 56 starts, and then 48 changes to the lowest. The starts brought the free molecule down onto the layer or into a hole in it, or took its poses from the clean face, so a lower form may lie behind a barrier. One more had DFT's state on the clean face, held while the spectators settled. Some were set aside, as it broke up (13 starts). Another learned potential relaxed the lowest again. DFT relaxed 6 of the proposed structures.", "reaction": "O3(g) → O3*", "its_energy_eV": {"covered": {"rev-vdW-DF2": -0.24, "r²SCAN+rVV10": -0.27, "optB88-vdW": -0.31, "RPBE": 0.12, "range": "0.43 eV, 183% of their mean size (0.07 eV without RPBE)", "signs": "differ, but only by RPBE's"}, "clean": {"rev-vdW-DF2": -2.67, "r²SCAN+rVV10": -3.07, "optB88-vdW": -2.73, "RPBE": -1.75}}, "entrance": "PET-MAD pressed the molecule through the layer onto the slab and lifted it off in several ways, and DFT relaxed only the highest point of the lowest one or two, with the height of its centre held and springs that keep its bonds from stretching far, which can raise it. A point whose layer then moved by over 0.8 Å is passed over, so the easiest way in may be lower. It lay 2.8 Å from the slab, and at -0.05 eV against the free molecule in rev-vdW-DF2. So no clear barrier over the gas was seen, but the potential may hide one further in.", "in_rev-vdW-DF2": {"bonded": "it lies clear of the slab", "bonded_on_the_clean_face": "O to 2 Ir; O to 1 Ir", "bonds_to_the_slab_Å": "none, and the nearest contact is 4.05 Å", "own_bonds_Å": {"O1–O2": 1.29, "O2–O3": 1.28}, "bader_charge_e": -0.14, "bader_charges_e": {"O1": -0.18, "O2": 0.2, "O3": -0.16}, "work_function_eV": {"the_layer_alone": 6.01, "with_it": 6.15}, "wavenumbers_cm-1": "24 37 43 58 73 145 694 1004 1097", "to_the_nearest_spectators_Å": ["O1–Cl(l) 3.15", "O3–Cl(l) 3.15", "O1–Cl(l) 3.21"], "structure_Å": "O1 0.00 0.00 3.90; O2 -0.71 -0.57 4.82; O3 -1.44 -1.56 4.46; Cl(l) 0.05 2.37 1.83; Cl(l) 0.05 -2.38 1.81; Cl(l) -2.73 0.55 2.31"}, "notes": ["O3* is bound differently on the clean face (O to 2 Ir; O to 1 Ir), so the two faces' values are of unlike states."], "doubts": ["Some of these results are doubtful; see the notes after them."], "notes_on_the_results": {"doubts": ["In rev-vdW-DF2 4 of 6 starts of O3* didn't stay as they were. The lowest of those became O2* + O*, 2.40 eV below the given state, which may be short-lived.", "On PET-MAD 13 of 56 starts of O3* broke up, so it may split where it reaches the slab, as most of those starts put it in a ready hole in the layer. Its state is only the lowest that stayed whole.", "In rev-vdW-DF2 1 of 2 starts of O3* on the clean face didn't stay as they were. The lowest of those became O2* + O*, 2.06 eV below the given state, which may be short-lived.", "On PET-MAD 43 of 48 starts of O3* on the clean face broke up, so it may split as it lands. Its state is only the lowest that stayed whole."]}, "run_times": ["a search for a fragment's layers with the learned potential PET-MAD (112 atoms): 2,053 s on 16 vCPUs (AMD EPYC).", "anneals by molecular dynamics, and relaxations with a learned potential, and not DFT (104 atoms): 101 s on one shared H100.", "relaxations with a learned potential, and not DFT, 2 runs (104 to 107 atoms): 1 s each on one shared H100.", "rev-vdW-DF2 relaxation of a slab in our DFT code, 10 runs (104 to 107 atoms): 65 to 408 s each on 16 vCPUs (AMD EPYC, Intel Xeon).", "rev-vdW-DF2 single point on a slab in our DFT code, with a search for lower electronic states, 5 runs (104 to 107 atoms): 75 to 1,618 s each on 16 vCPUs (AMD EPYC).", "a search for a fragment's poses with the learned potential PET-MAD (99 atoms): 410 s on 16 vCPUs (AMD EPYC).", "a search for a fragment's poses among spectators with the learned potential PET-MAD (107 atoms): 1,094 s on 16 vCPUs (Intel Xeon).", "a search for spectators' places around a held fragment with the learned potential PET-MAD (107 atoms): 158 s on 16 vCPUs (Intel Xeon).", "r²SCAN+rVV10 single point on a slab in our DFT code, with a search for lower electronic states, 3 runs (104 to 107 atoms): 323 to 612 s each on 16 vCPUs (AMD EPYC, Intel Xeon).", "optB88-vdW single point on a slab in our DFT code, with a search for lower electronic states, 3 runs (104 to 107 atoms): 79 to 138 s each on 16 vCPUs (AMD EPYC, Intel Xeon).", "RPBE single point on a slab in our DFT code, with a search for lower electronic states, 3 runs (104 to 107 atoms): 64 to 214 s each on 16 vCPUs (AMD EPYC, Intel Xeon).", "rev-vdW-DF2 force constants of an adsorbate by finite differences in our DFT code (107 atoms): 516 s on 16 vCPUs (AMD EPYC).", "rev-vdW-DF2 relaxation with a molecule's height held in our DFT code, with the learned potential PET-MAD choosing the steps, 2 runs (107 atoms): 154 to 180 s each on 16 vCPUs (AMD EPYC, Intel Xeon)."]}